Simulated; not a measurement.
{"formula": "CsCdAsO4", "space_group": "P2_1/m", "property": "effective masses", "method": {"name": "r²SCAN without spin–orbit coupling or phonons, as the bare bands' conductivity masses, averaged over each edge's carriers at 300 K", "program": "The DFT code and BoltzTraP2 26.3.1", "known_error": "We have no test on bands as narrow as its holes', whose masses depend strongly on the functional, and whose real carriers often hop as small polarons, while in our tests the electrons' masses of 12 semiconductors were 8% off HSE06's."}, "notes": ["A carrier's mass is the harmonic mean over directions.", "The distance to the next band is the least at one k-point, among the states within 0.1 eV of the edge.", "Coordinates of k are in the reciprocal axes of the conventional cell.", "The remaining notes are on the crystal's structure and ground state.", "The gap in r²SCAN is typically 20 to 30% too narrow, by our tests."], "caution": "The crystal's structure or ground state is in some doubt; see the notes after the results.", "structure": {"cell": {"a": 5.693, "b": 5.955, "c": 7.877, "beta": 107.77}, "sites": [["Cs", "2e", 0.2063, 0.25, 0.4381], ["Cd", "2e", 0.2983, 0.25, 0.9652], ["As", "2e", 0.7503, 0.25, 0.8534], ["O", "2e", 0.9164, 0.25, 0.7087], ["O", "2e", 0.9547, 0.25, 0.0592], ["O", "4f", 0.4508, 0.5291, 0.1735]], "relaxed_in": "r²SCAN", "starting_structure": "a calculated one from the Alexandria database"}, "values": {"electron_mass_mₑ": 0.43, "electron_masses_by_direction_mₑ": {"at 4° from a": 0.37, "along b": 0.39, "at 4° from the normal to the ab plane": 0.59}, "electron_density_of_states_mass_mₑ": 0.43, "effective_density_of_conduction_states_at_300_K_per_cm3": 7.1e+18, "conduction_bottom_at": "Γ", "distance_to_the_next_conduction_band_eV": 2.57, "hole_mass_mₑ": 11, "hole_masses_by_direction_mₑ": {"along a": 7.2, "along b": 11, "normal to the ab plane": 30}, "hole_density_of_states_mass_mₑ": 13, "effective_density_of_valence_states_at_300_K_per_cm3": 1.1e+21, "valence_top_at": "near k = (0, 0.22, 0.49)", "distance_to_the_next_valence_band_eV": 0.0}, "ground_state": {"method": "r²SCAN", "program": "dft", "energy_above_hull_meV_per_atom": 23, "magnetic_order": "none"}, "notes_on_the_results": {"notes": ["The remaining notes are on the crystal's structure and ground state.", "The crystal lies 23 meV per atom above another structure of this formula, one built by analogy with a form of KCdAsO₄, in space group R-3."]}, "run_times": {"this_property": ["r²SCAN single point with band energies, 6 runs (14 atoms, 36 k-points): from 8 s (bands at 320 k-points) to 19 s (bands at 286 k-points) on 16 vCPUs, summing to 78 s.", "r²SCAN single point with band energies (14 atoms, 36 k-points, bands at 1 k-point): 19 s on 4 vCPUs (Intel Xeon).", "BoltzTraP2, band interpolation and Boltzmann transport (14 atoms, 7 bands, 650 irreducible k-points): 23 s on 4 vCPUs (Intel Xeon).", "Together these used 24 vCPU-minutes."]}}